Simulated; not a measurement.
{"formula": "In8As7P", "space_group": "F-43m", "property": "electronic permittivity and Born charges", "method": {"name": "HSE06 perturbation theory, with the ions held, on the structure from r²SCAN+rVV10", "program": "dft", "known_error": "In our tests of HSE06 on 19 crystals without moments, the electronic permittivity was typically 2% from the measured one, and at worst 35% too low."}, "notes": ["The structure's stability wasn't tested in HSE06."], "caution": "Some of these results are doubtful; see the notes after them.", "values": {"electronic_permittivity": null, "refractive_index": null, "principal_refractive_indices": null, "birefringence": null, "reflectance_below_the_gap": null, "electronic_polarisability_Å3_per_formula_unit": null, "electronic_permittivity_tensor": null, "born_charges_e": null}, "structure": {"cell": {"a": 12.114}, "sites": [["In", "16e", 0.1251, 0.1251, 0.1251], ["In", "16e", 0.6228, 0.6228, 0.6228], ["As", "4a", 0, 0, 0], ["As", "24g", 0.5004, 0.25, 0.25], ["P", "4b", 0.5, 0.5, 0.5]], "relaxed_in": "r²SCAN+rVV10", "starting_structure": "an ordered model of a disordered alloy, made by putting other elements into a structure from the Materials Project or the Crystallography Open Database and relaxing it with the learned potential PET-OMat"}, "ground_state": {"method": "r²SCAN+rVV10", "program": "dft", "energy_above_hull_meV_per_atom": 2, "magnetic_order": "none"}, "notes_on_the_results": {"notes": ["The numbers that follow are only as calculated, and are too unsure to count as results. The response to a field didn't converge with the k-points of our usual mesh, and no finer one was run. The DFT code puts the error of ε∞ at 6.3.", "Electronic permittivity ε∞, with the ions held: 11.36. Well below the gap and above the vibrations, the mean gives a refractive index of 3.370.", "Born charges in e, as means over directions: In1 +2.53, In2 +2.59, As1 −2.55, As2 −2.51, P −2.89.", "Where the gap without exact exchange is narrow or closed, as it is here, HSE06's electronic permittivity can be far off.", "The remaining notes are on the crystal's structure and ground state.", "In r²SCAN+rVV10, a gap as narrow as this crystal's is often half the real one, or less."]}, "run_times": {"this_property": ["HSE06 single point (16 atoms, 3×3×3 k-mesh): 29 s on 16 vCPUs (AMD EPYC).", "HSE06 DFPT permittivity and Born charges with their ground state (16 atoms, 3×3×3 k-mesh, 6×6×6 k-mesh for the field's response in a reduced basis, 2×2×2 k-mesh for the exact exchange in that response): 14 min on 32 vCPUs (AMD EPYC).", "Together these used 7.6 vCPU-hours."]}}